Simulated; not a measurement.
{"formula": "Sc2PoS2", "space_group": "Immm", "property": "electric field gradients and quadrupole couplings", "method": {"name": "r²SCAN+rVV10", "program": "dft", "known_error": "In our tests on 74 crystals, 83 quadrupole couplings of various elements lay typically 10% from the measured ones, and within 25% four times in five, though small ones can be far off."}, "notes": ["The gradients are for atoms at rest. Vzz is the tensor's principal value of largest size. A coupling is the size of eQVzz/h, for the isotope's tabulated quadrupole moment Q (Stone, IAEA, INDC(NDS)-0833, 2021).", "Spin–orbit coupling is left out, which can move the gradients at and beside Po. In our tests it moved some heavy elements' by next to nothing, and Bi's in Bi₂Se₃ by over half.", "We haven't compared a gradient at Po with measurement, so the known error doesn't cover it.", "The remaining notes are on the crystal's structure and ground state.", "Nearly all the compounds of Po from which the hull is built are copies of like elements' compounds, so a missing competing phase is likelier than usual.", "The ground state's two gaps alone don't show whether spin–orbit coupling has inverted the bands.", "Without spin–orbit coupling, the gap in r²SCAN+rVV10 of a compound of Pb, Bi or Po can be far wider than the real one, as it is in PbTe and Bi₂Te₃.", "With spin–orbit coupling a gap in r²SCAN+rVV10 is usually too narrow, unless the bands are inverted, so it needn't be nearer the real one than the gap without."], "caution": "Some of these results are doubtful; see the notes after them.", "values": {"sites": {"Sc": {"Vzz_1e21_V_per_m2": 1.04, "asymmetry": 0.9, "Vzz_axis": "along c", "isotope": "45Sc", "quadrupole_coupling_size_MHz": 5.54, "highest_NQR_line_MHz": 1.08}, "Po": {"Vzz_1e21_V_per_m2": -13.3, "asymmetry": 0.47}, "S": {"Vzz_1e21_V_per_m2": 0.37, "asymmetry": 0.77, "isotope": "33S", "quadrupole_coupling_size_MHz": 0.613, "highest_NQR_line_MHz": 0.336}}}, "structure": {"cell": {"a": 3.941, "b": 5.076, "c": 12.798}, "sites": [["Sc", "4i", 0, 0, 0.1737], ["Po", "2b", 0, 0.5, 0.5], ["S", "4j", 0.5, 0, 0.3029]], "relaxed_in": "r²SCAN+rVV10", "starting_structure": "a guess, made by putting other elements into another crystal's structure, with its cell estimated from like compounds, by learned potentials and a fit to DFT's volumes"}, "ground_state": {"method": "r²SCAN+rVV10", "program": "dft", "energy_above_hull_meV_per_atom": 36, "magnetic_order": "none"}, "notes_on_the_results": {"notes": ["Where the asymmetry is near 1, Vzz's sign and axis say little."]}, "run_times": {"this_property": ["r²SCAN+rVV10 single point with electric field gradients (5 atoms, 320 k-points): 20 s on 4 vCPUs (Intel Xeon)."]}}